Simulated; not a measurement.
{"formula": "ZrTiCSe", "space_group": "P-3m1", "property": "Bader charges", "method": {"name": "r²SCAN, with Bader's analysis of the density", "program": "our DFT code", "known_error": "In our tests on over 100 crystals, our DFT code's and VASP's mean charges of an element differed by 0.01 e in the median, and by about 0.3 e at most, in perchlorates, where our DFT code's match a calculation with all the electrons."}, "notes": ["Sites are numbered by element in the order of the structure's list, and are given only where an element's atoms differ by 0.05 e or more.", "A Bader charge is not an oxidation state: in a salt it's usually smaller, and in an alloy it also counts how the atoms share the space.", "Our own script averages the atoms' charges, and gives any maximum of the density on a bond between two like atoms of a non-metal or metalloid to those atoms.", "Electrons between the atoms, as in an electride, count as an atom's unless the density has a maximum there."], "values": {"mean_charges_e": {"Zr": 1.77, "Ti": 1.6, "C": -2.13, "Se": -1.24}, "charges_of_unlike_sites_e": {"C1": -2.21, "C2": -2.05}, "mean_basin_volumes_Å3": {"Zr": 12.8, "Ti": 9.4, "C": 14.8, "Se": 23.0}}, "structure": {"cell": {"a": 3.384, "c": 12.089}, "sites": [["Zr", "2d", "1/3", "2/3", 0.1023], ["Ti", "2d", "1/3", "2/3", 0.4132], ["C", "1a", 0, 0, 0], ["C", "1b", 0, 0, 0.5], ["Se", "2d", "1/3", "2/3", 0.7353]], "relaxed_in": "r²SCAN", "starting_structure": "a calculated one from the Open Quantum Materials Database"}, "ground_state": {"method": "r²SCAN", "program": "our DFT code", "energy_above_hull_meV_per_atom": 29, "magnetic_order": "none"}, "run_times": {"this_property": ["Our DFT code, r²SCAN single point with Bader charges (8 atoms, 900 k-points): 38 s on 4 vCPUs (Intel Xeon)."]}}